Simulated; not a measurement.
{"formula": "Li6ZnI8", "space_group": "Fm-3m", "property": "Bader charges", "method": {"name": "r²SCAN+rVV10, with Bader's analysis of the density", "program": "our DFT code", "known_error": "In our tests on over 100 crystals, our DFT code's and VASP's mean charges of an element differed by 0.01 e in the median, and by about 0.3 e at most, in perchlorates, where our DFT code's match a calculation with all the electrons."}, "notes": ["Sites are numbered by element in the order of the structure's list, and are given only where an element's atoms differ by 0.05 e or more.", "A Bader charge is not an oxidation state: in a salt it's usually smaller, and in an alloy it also counts how the atoms share the space.", "Our own script averages the atoms' charges, and gives any maximum of the density on a bond between two like atoms of a non-metal or metalloid to those atoms.", "The values leave out spin–orbit coupling.", "The remaining notes are on the crystal's structure and ground state.", "The gap of a halide in r²SCAN+rVV10 is typically 25 to 35% too narrow, by our tests.", "With spin–orbit coupling a gap in r²SCAN+rVV10 is usually too narrow, so it needn't be nearer the real one than the gap without."], "values": {"mean_charges_e": {"Li": 0.91, "Zn": 0.91, "I": -0.79}, "charges_of_unlike_sites_e": {"I1": -0.91, "I2": -0.76}, "mean_basin_volumes_Å3": {"Li": 4.1, "Zn": 13.4, "I": 47.2}}, "structure": {"cell": {"a": 11.858}, "sites": [["Li", "24d", 0, 0.25, 0.25], ["Zn", "4a", 0, 0, 0], ["I", "8c", 0.25, 0.25, 0.25], ["I", "24e", 0.2418, 0, 0]], "relaxed_in": "r²SCAN+rVV10", "starting_structure": "a calculated one from the Open Quantum Materials Database"}, "ground_state": {"method": "r²SCAN+rVV10", "program": "our DFT code", "energy_above_hull_meV_per_atom": 24, "magnetic_order": "none"}, "run_times": {"this_property": ["Our DFT code, r²SCAN+rVV10 single point with Bader charges (15 atoms, 5×5×5 k-mesh): 31 s on 4 vCPUs (Intel Xeon)."]}}